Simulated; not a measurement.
{"formula": "ScIrSi2", "space_group": "Pnma", "property": "Bader charges", "method": {"name": "r²SCAN, with Bader's analysis of the density", "program": "our DFT code", "known_error": "In our tests on over 100 crystals, our DFT code's and VASP's mean charges of an element differed by 0.01 e in the median, and by about 0.3 e at most, in perchlorates, where our DFT code's match a calculation with all the electrons."}, "notes": ["Sites are numbered by element in the order of the structure's list, and are given only where an element's atoms differ by 0.05 e or more.", "A Bader charge is not an oxidation state: in a salt it's usually smaller, and in an alloy it also counts how the atoms share the space.", "Our own script averages the atoms' charges, and gives any maximum of the density on a bond between two like atoms of a non-metal or metalloid to those atoms.", "Electrons between the atoms, as in an electride, count as an atom's unless the density has a maximum there.", "The values leave out spin–orbit coupling."], "values": {"mean_charges_e": {"Sc": 1.57, "Ir": -1.87, "Si": 0.15}, "charges_of_unlike_sites_e": {"Si1": 0.35, "Si2": -0.05}, "mean_basin_volumes_Å3": {"Sc": 10.2, "Ir": 22.1, "Si": 14.3}}, "structure": {"cell": {"a": 6.321, "b": 4.047, "c": 9.522}, "sites": [["Sc", "4c", 0.2354, 0.25, 0.1852], ["Ir", "4c", 0.0885, 0.25, 0.902], ["Si", "4c", 0.2317, 0.25, 0.4744], ["Si", "4c", 0.4611, 0.25, 0.8399]], "relaxed_in": "r²SCAN", "starting_structure": "a calculated one from the Alexandria database"}, "ground_state": {"method": "r²SCAN", "program": "our DFT code", "energy_above_hull_meV_per_atom": 6, "magnetic_order": "none"}, "run_times": {"this_property": ["Our DFT code, r²SCAN single point with Bader charges (16 atoms, 360 k-points): 25 s on 16 vCPUs (AMD EPYC)."]}}